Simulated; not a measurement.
{"formula": "Sc6As3TeSe2", "space_group": "C2/m", "property": "optical response and colour of a metal", "method": {"name": "r²SCAN", "program": "dft", "known_error": "In our tests on 21 metals, its reflectance near 633 nm missed the measured one by 4 percentage points in the median, but by 19 to 28 in copper, TiN and AuAl₂, and in an earlier test by 38 in VN."}, "notes": ["The spectrum is that of independent particles, without local fields or spin–orbit coupling. The free electrons' damping isn't calculated, but taken as 0.1 eV. The transitions between bands are smeared by 0.1 eV, and their lifetimes, which would smooth peaks and dips, are left out.", "A reflectance is a flat surface's at normal incidence, and the colour is that of its mirror reflection in daylight. They and ε are means over polarisations. The film is free-standing and has that mean ε, and the sunlight is AM1.5G. The sphere is far smaller than the wavelength, and a value for a range is a mean over photon energy.", "The lowest plasmon is taken as the first energy at which ε₁ rises through zero with an ε₂ under 2, or under 5 if that zero is sharp. The strongest peak of energy loss can lie far higher. Over 8 eV ε₁ often grazes zero, so the plasmon can be many eV wide, and another zero could have counted. Its energy hasn't been tested against measurement."], "structure": {"cell": {"a": 17.138, "b": 3.906, "c": 7.884, "beta": 103.92}, "sites": [["Sc", "4i", 0.1641, 0, 0.092], ["Sc", "4i", 0.1759, 0, 0.5776], ["Sc", "4i", 0.4976, 0, 0.7731], ["As", "2a", 0, 0, 0], ["As", "4i", 0.3352, 0, 0.668], ["Te", "2c", 0, 0, 0.5], ["Se", "4i", 0.3321, 0, 0.1657]], "relaxed_in": "r²SCAN", "starting_structure": "a calculated one from the Alexandria database"}, "values": {"unscreened_plasma_energy_of_free_electrons_eV": 3.75, "least_unscreened_plasma_energy_over_polarisations_eV": 3.07, "polarisation_of_plasmon_and_onset": "in the direction in which the crystal conducts best", "lowest_plasmon_eV": 17.66, "interband_onset_eV": null, "reflectance_percent": {"450 nm": 33, "550 nm": 30, "633 nm": 28, "650 nm": 27}, "permittivity_at_633_nm": {"ε1": 6.3, "ε2": 6.0}, "interband_ε2": {"0.5 eV": 6.1, "0.75 eV": 3.7, "1 eV": 7.0, "1.25 eV": 3.9, "1.5 eV": 4.2, "2 eV": 5.9, "3 eV": 8.4, "5 eV": 9.7}, "colour_CIELAB": {"L*": 61, "a*": 0, "b*": -5, "C*": 5}, "sunlight_absorbed_by_an_opaque_piece_percent": 61, "daylight_through_a_10_nm_film_percent": 51, "width_of_hyperbolic_range_eV": 0.0, "absorption_of_a_small_sphere_in_water_um2_per_um3": {"400 to 700 nm": 12, "700 to 1350 nm": 14}, "mean_interband_ε2_from_800_to_2500_nm": 4.7}, "ground_state": {"method": "r²SCAN", "program": "dft", "energy_above_hull_meV_per_atom": 30, "magnetic_order": "none"}, "notes_on_the_results": {"notes": ["The free electrons' plasma energy is 3.75 eV (4.1 at 34° from a, 4.0 along b and 3.1 at 20° from c). The plasmon is given for light polarised in the direction in which the crystal conducts best. That polarisation's ε₁ first rises through zero at 1.33 eV, but with an ε₂ of 3.3 that is too damped to count as a plasmon. With such a loss a zero counts only if its width is under a fifth of its energy, and this one's width is 0.29 eV, which depends on the assumed damping. The lowest zero that is sharp, or has little loss, is the plasmon at 17.66 eV.", "Up to 8 eV, the mean ε₂ of the transitions between bands has local peaks of 7.0 at 1.0 eV and 11 at 4.8 eV. For light polarised in the direction in which the crystal conducts best, the ε₂ of the transitions between bands is already over 1 at 0.3 eV, the lowest energy that is looked at, so no onset is given. A clear window, in which it stays under 1 just above the plasmon, is looked for only where the plasmon lies under 5 eV.", "At 633 nm, depending on the polarisation, the reflectance runs from 26 to 30%, a contrast of 4 points.", "Between 0.5 and 5 eV, a small sphere of it in water absorbs with its most prominent peak at 1.21 eV, where its cross-section for each volume is 33 μm² per μm³ and ε is −3.5 + 3.0i for the polarisation that absorbs most. By 5 eV that cross-section has risen further, to 45. The sphere's plasmon needs ε₁ near −3.5 and a small ε₂.", "From 5.75 eV to 6.32 eV, ε₁ is negative for one polarisation and positive for another, and that is the widest of several such stretches. But to count as hyperbolic it has to be larger in size than ε₂ in both, and no such range is 0.05 eV wide. Within that stretch it comes nearest at 6.02 eV, where ε is −0.78 + 6.1i along b and 0.82 + 6.3i at 36° from c."]}, "run_times": {"this_property": ["r²SCAN single point with independent-particle optics (12 atoms, 270 k-points, 184 bands, k·p interpolation between the k-points): 69 s on 16 vCPUs (AMD EPYC)."]}}